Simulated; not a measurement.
{"formula": "InSbSe", "space_group": "Cm", "property": "lattice thermal conductivity", "of": {"temperature_K": 300}, "method": {"name": "the phonons' Boltzmann equation with three-phonon, four-phonon and isotope scattering, and wave-like tunnelling between branches, on forces from r²SCAN+rVV10", "program": "The DFT code, phono3py 4.13 and FourPhonon 1.3, with our own scripts for the force constants", "known_error": "In our test of r²SCAN+rVV10 near 300 K on 14 crystals of layers or chains, and none of molecules, it was typically a factor of 1.4 from the measured value, and mostly too high."}, "notes": ["The crystal is taken as perfectly ordered, and any mixing of its elements on one kind of site, as in a solid solution, would usually lower the conductivity, and greatly if their masses differ widely.", "The conductivity is a mean over directions, for the perfect lattice as it is at 0 K, whether or not that survives to this temperature.", "The force constants were fitted to the forces in 244 randomly displaced supercells, with Born charges found by perturbation theory with r²SCAN.", "Across weak bonds the value is the least sure: in three layered crystals, other random supercells moved it by 11 to 24%, and the ratio of the best direction to the worst by up to 37%.", "The strongest bonds set the cubic forces' share, which says little of a loosely held atom.", "The carriers' medians are weighted by the heat that each mode carries, and that of the free path needn't be the product of the other two. These medians follow whichever modes still carry the heat, so more scattering can raise them.", "The carriers' speed along a direction is only its part that way, and the figures that name no direction are of the mean.", "Branches are counted from the lowest at each wavevector.", "The phonons' mesh has 2,090 wavevectors, and a listed mode's share of the heat is that of all its equivalent wavevectors together. The modes nearest Γ also stand for the longer waves that the mesh misses, so their shares, and those of the lowest frequencies, depend on the mesh. The four-phonon rates are sampled at random, so the lifetime and share of a mode that is scattered mostly that way can be far off.", "Tunnelling between branches is in the conductivity, and is left out of the shares of the heat and of the medians.", "The grains' walls are taken to scatter every phonon. The values by axis within one grain have the bulk crystal's tunnelling.", "An element's sites are numbered in the order in which the structure lists them.", "Wavevectors q are in the reciprocal axes of the conventional cell.", "The values leave out spin–orbit coupling.", "The remaining notes are on the crystal's structure and ground state.", "The gap in r²SCAN+rVV10 is typically 20 to 30% too narrow, by our tests."], "structure": {"cell": {"a": 15.952, "b": 4.063, "c": 6.801, "beta": 114.14}, "sites": [["In", "2a", 0, 0, 0], ["In", "2a", 0.4903, 0, 0.4518], ["Sb", "2a", 0.1882, 0, 0.2714], ["Sb", "2a", 0.6816, 0, 0.5589], ["Se", "2a", 0.4206, 0, 0.7426], ["Se", "2a", 0.8943, 0, 0.2162]], "relaxed_in": "r²SCAN+rVV10", "starting_structure": "a calculated one from the Alexandria database"}, "values": {"conductivity_W_per_m_K": 3.2, "conductivity_by_axis_W_per_m_K": {"a": 0.98, "b": 6.9, "c": 2.0}, "principal_conductivities_W_per_m_K": [0.78, 2.0, 6.9], "isotopically_pure_conductivity_W_per_m_K": 3.2, "conductivity_in_100_nm_grains_W_per_m_K": 2.0, "conductivity_by_axis_within_one_100_nm_grain_W_per_m_K": {"a": 0.57, "b": 4.3, "c": 1.2}, "frequency_below_which_heat_is_carried_in_100_nm_grains_cm-1": {"50%": 39, "90%": 74}, "percent_of_heat_by_the_lowest_three_branches_in_100_nm_grains": 56, "lattice_thermal_diffusivity_mm2_per_s": 2.7, "isochoric_heat_capacity_MJ_per_m3_K": 1.19, "heat_carriers": {"median_free_path_nm": 37, "median_speed_km_per_s": 1.4, "median_lifetime_ps": 26, "percent_of_heat_capacity_that_carries_half_the_heat": 2.4}, "heat_carriers_along_the_best_direction": {"median_speed_km_per_s": 1.3, "median_lifetime_ps": 24, "percent_of_heat_capacity_that_carries_half_the_heat": 2.1}, "heat_carriers_along_the_worst_direction": {"median_speed_km_per_s": 0.82, "median_lifetime_ps": 44, "percent_of_heat_capacity_that_carries_half_the_heat": 0.33}, "frequency_below_which_heat_is_carried_cm-1": {"50%": 30, "90%": 69}, "percent_of_heat_by_frequency_cm-1": {"0 to 10": 8, "10 to 20": 25, "20 to 30": 18, "30 to 40": 14, "40 to 50": 11, "50 to 60": 10, "60 to 70": 6, "70 to 80": 6, "over 80": 3}, "percent_of_heat_by_branch": {"1": 17, "2": 24, "3": 27, "4": 9, "5": 11, "6": 7, "7 to 18": 6}, "modes_that_carry_the_most_heat": [{"branch": 3, "at": "q = (0, 1/19, 0)", "equivalent_wavevectors": 2, "frequency_cm-1": 15, "speed_km_per_s": 3.4, "lifetime_ps": 350, "percent_of_heat": 4.8}, {"branch": 3, "at": "q = (1/5, 1/19, −1/11)", "equivalent_wavevectors": 4, "frequency_cm-1": 20, "speed_km_per_s": 2.9, "lifetime_ps": 130, "percent_of_heat": 2.3}, {"branch": 3, "at": "q = (1/5, 1/19, 0)", "equivalent_wavevectors": 4, "frequency_cm-1": 17, "speed_km_per_s": 3.0, "lifetime_ps": 94, "percent_of_heat": 1.8}, {"branch": 2, "at": "q = (0, 1/19, 0)", "equivalent_wavevectors": 2, "frequency_cm-1": 8, "speed_km_per_s": 1.8, "lifetime_ps": 460, "percent_of_heat": 1.7}, {"branch": 3, "at": "q = (0, 1/19, 1/11)", "equivalent_wavevectors": 4, "frequency_cm-1": 19, "speed_km_per_s": 2.9, "lifetime_ps": 92, "percent_of_heat": 1.6}, {"branch": 2, "at": "q = (1/5, 0, −1/11)", "equivalent_wavevectors": 2, "frequency_cm-1": 9, "speed_km_per_s": 1.7, "lifetime_ps": 340, "percent_of_heat": 1.2}, {"branch": 2, "at": "q = (0, 0, 1/11)", "equivalent_wavevectors": 2, "frequency_cm-1": 8, "speed_km_per_s": 1.6, "lifetime_ps": 330, "percent_of_heat": 1.1}, {"branch": 3, "at": "q = (1/5, 2/19, 0)", "equivalent_wavevectors": 4, "frequency_cm-1": 30, "speed_km_per_s": 2.9, "lifetime_ps": 70, "percent_of_heat": 1.0}], "heat_capacity_weighted_anharmonic_linewidth_percent_of_frequency": 0.97, "cubic_forces_at_classical_thermal_displacements_percent_of_harmonic": 18, "four_phonon_percent_of_heat_carrying_phonons_scattering": 16, "tunnelling_percent_of_conductivity": 1}, "ground_state": {"method": "r²SCAN+rVV10", "program": "dft", "energy_above_hull_meV_per_atom": 29, "magnetic_order": "none"}, "notes_on_the_results": {"notes": ["The direction of the lowest principal value lies along the normal to b and c.", "The conductivity would be 24% higher without four-phonon scattering, and 10% lower in the relaxation-time approximation.", "Our own correction for the longest sound waves, which phono3py's mesh samples poorly, gives 9% of the conductivity.", "By the fitted force constants, the lowest optical mode at Γ is 34 cm⁻¹, with 49% of its kinetic energy on Sb (25% on Sb1 and 24% on Sb2), 34% on In (18% on In2 and 16% on In1) and 18% on Se (15% on Se2); and the lowest mode of the waves that double the cell, at q = (1, 0, 1/2), is 9 cm⁻¹, with 71% of its kinetic energy on Sb (40% on Sb1 and 31% on Sb2), 16% on In (15% on In1) and 13% on Se (12% on Se1). Under 40 cm⁻¹ the fit can be off by tens of cm⁻¹, and can hide a weak instability.", "A separate calculation of its harmonic spectrum, by frozen waves, found no imaginary mode at its own wavevectors."]}, "run_times": {"this_property": ["Drawing of randomly displaced supercells: 1 s on 4 vCPUs (AMD EPYC).", "r²SCAN+rVV10 single point, 100 runs: from 7 s (30 atoms, 6 k-points) to 23 s (30 atoms, 12 k-points) on 16 vCPUs (AMD EPYC), summing to 21 min.", "r²SCAN+rVV10 single point, 148 runs: from 10 s (18 atoms, 2×2×2 k-mesh) to 26 s (24 atoms, 2×2×2 k-mesh) on 4 vCPUs (AMD EPYC), summing to 46 min.", "r²SCAN DFPT permittivity and Born charges with their ground state (6 atoms, 80 k-points, 675-point k-mesh for the density and further k-points of its own for the field's response): 1.9 min on 16 vCPUs (AMD EPYC).", "phono3py and FourPhonon, phonon Boltzmann transport with three-phonon scattering and randomly sampled four-phonon processes, after a fit of force constants to given forces (6 atoms, 2,090 three-phonon q-points): 5.3 min on 16 vCPUs (AMD EPYC).", "Together these used 11 vCPU-hours."]}}